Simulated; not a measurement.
{"molecule": "Rh(NMe2)2", "what": "The cross section and rate for the ionisation of bis(dimethylamido)rhodium by electrons, with its polarisability, in the gas", "formula": "C4H12N2Rh", "ligands": {"NMe2": "dimethylamido"}, "about": "Each species is calculated as one molecule in vacuum, in its lowest form found. Molecules are chosen to fill series, and some have never been made.", "series": ["The ions of M(NMe2)2, in the gas", "The ions of RhX2, in the gas", "The ions of Rh(NMe2)ₙ, in the gas"], "method": {"structure": "The lowest form found of the neutral, a doublet, from starts that the learned potential OrbMol-v2 proposed. It was relaxed in ωB97X-D3(BJ), in PySCF.", "cross_section": "The binary-encounter-Bethe (BEB) model of Kim and Rudd (Phys. Rev. A 50, 3954), a formula with no fitted constant, on the binding and kinetic energies of Hartree–Fock orbitals from PySCF 2.15.1. Those are in def2-TZVP. The level with the largest share (74%) of the orbital that ωB97X-D3(BJ)'s ion lacks is moved to ωB97M-V's vertical ionisation energy, as is any that lies above that, and the others keep Hartree–Fock's energies, which are often too deep. The rates depend strongly on those levels, so they're rougher than the peak. It's the total over all the ions that a collision gives, but leaves out excitation followed by autoionisation. Orbitals of like energies are listed together. Atoms beyond Ne have that basis uncontracted, and SBKJC core potentials, after Huo and Kim (Chem. Phys. Lett. 319, 576). Ionisation from those cores is left out.", "on_G₀W₀'s_levels": "The same sum, on ωB97X-D3(BJ)'s orbitals in that basis, with their binding energies from PySCF's G₀W₀ (density-fitted, by analytic continuation), and with no level moved. Each estimates a band of the photoelectron spectrum, without spin–orbit coupling, though beyond about 20 eV a real band often breaks up into satellites. Levels that DFT puts deeper than 40 eV only keep DFT's energies, and are marked so. A level's make-up is Löwdin's, in the free atoms' orbitals. Each spin has levels of its own, which only roughly stand for the ion's multiplets.", "dipole_and_polarisability": "ωB97M-V without its VV10 term, in PySCF, with all electrons in x2c-TZVPPall and diffuse functions. The polarisability is the electronic part alone, from the dipole in small static fields."}, "checks_against_measurements": ["On 1 measured peak cross section of a transition metal's compound, BEB on Hartree–Fock's levels is off by 0.30 Å² (2.0%), but that is too few to judge. BEB on G₀W₀'s levels is off by 9.7%.", "The rates, and the cross sections away from the peak, aren't checked.", "On 23 measured first photoelectron bands of transition metals' compounds (mostly closed shells), G₀W₀ is off by a mean of 0.25 eV (2.6%) and at most 0.7 eV, which passes the limit of 5% that was set beforehand. Their deeper levels aren't checked.", "On 16 measured polarisabilities (of hydrides, halides, three metallocenes and OsO4), ωB97M-V is off by a mean of 0.31 Å³ (3.6%), which passes the limit of 6% that was set beforehand, as do its trends. It had no case like this one, so this counts as unchecked."], "doubts": ["Some of these results are doubtful; see the notes after them."], "vertical_ionisation_energy_eV": {"ωB97M-V": 6.95, "PBE0-D3(BJ)": 6.77, "r²SCAN-D4": 6.64, "B2GP-PLYP-D3(BJ)": 7.37, "CCSD(T)": 7.09}, "Hartree–Fock_orbitals_[binding_eV,kinetic_eV,electrons]": [[7.5, 40.1, 1], [8.9, 47.5, 1, "moved to the ionisation energy"], [9.1, 50.0, 1], [10.3, 43.3, 2], [10.5, 60.6, 1], [10.9, 76.3, 1], [11.2, 77.1, 1], [11.7, 75.4, 2], [12.0, 47.7, 2], [12.1, 74.6, 1], [13.8, 33.4, 4], [13.9, 41.7, 1], [14.5, 27.5, 4], [14.6, 43.2, 1], [16.1, 34.6, 2], [16.4, 25.6, 2], [16.5, 37.7, 2], [16.8, 28.0, 4], [17.5, 34.6, 2], [22.2, 40.7, 2], [22.7, 40.5, 2], [25.6, 37.0, 4], [31.8, 47.3, 3], [32.3, 48.1, 1], [63.2, 65.3, 3], [65.0, 64.9, 2], [66.1, 65.3, 1], [101.8, 43.3, 2], [305.9, 436.0, 8], [423.0, 602.0, 4]], "BEB_cross_section_Å²": {"8 eV": 0.173, "10 eV": 0.698, "12 eV": 1.54, "15 eV": 3.45, "20 eV": 7.78, "30 eV": 14.3, "50 eV": 19.9, "70 eV": 21.2, "100 eV": 20.8, "200 eV": 16.8, "500 eV": 10.0, "1000 eV": 6.11}, "its_peak": {"eV": 77, "Å²": 21.2}, "BEB_rate_coefficient_for_Maxwellian_electrons_m³_per_s": {"kT = 2 eV": {"value": 9.5e-16, "with_the_methods'_highest_and_lowest_ionisation_energies": [8.5e-16, 1e-15]}, "kT = 3 eV": {"value": 5.6e-15, "with_the_methods'_highest_and_lowest_ionisation_energies": [5.3e-15, 5.9e-15]}, "kT = 5 eV": {"value": 3.1e-14, "with_the_methods'_highest_and_lowest_ionisation_energies": [3e-14, 3.1e-14]}, "kT = 10 eV": {"value": 1.5e-13, "with_the_methods'_highest_and_lowest_ionisation_energies": [1.5e-13, 1.5e-13]}}, "on_G₀W₀'s_levels": {"G₀W₀_levels_[binding_eV,kinetic_eV,electrons,make-up]": [[7.2, 48.4, 1, "37% N 2p, 29% Rh 4d"], [7.3, 53.3, 1, "54% N 2p, 29% Rh 4d"], [7.7, 46.4, 1, "44% N 2p, 26% Rh 4d"], [7.7, 73.6, 1, "99% Rh 4d"], [8.2, 74.6, 2, "95% Rh 4d"], [8.3, 60.7, 1, "66% Rh 4d, 23% N 2p"], [8.4, 75.8, 1, "91% Rh 4d"], [8.7, 68.0, 1, "85% Rh 4d"], [9.4, 46.1, 2, "55% N 2p"], [10.9, 50.5, 2, "40% N 2p, 21% Rh 4d"], [12.6, 41.4, 1, "32% C 2p, 24% N 2p"], [12.9, 43.6, 1, "33% C 2p, 25% Rh 4d"], [13.0, 33.7, 4, "53% C 2p, 34% H 1s"], [13.7, 28.1, 4, "59% C 2p, 38% H 1s"], [14.9, 36.4, 4, "45% C 2p, 29% N 2p"], [15.3, 26.8, 4, "52% C 2p, 26% H 1s"], [15.4, 29.7, 2, "48% C 2p, 23% H 1s"], [15.9, 33.5, 2, "40% C 2p, 29% N 2p"], [19.8, 41.6, 4, "31% H 1s, 22% C 2s"], [22.6, 38.2, 4, "48% C 2s, 31% H 1s"], [27.1, 48.3, 4, "44% N 2s, 26% C 2s"], [55.4, 65.5, 4, "100% Rh 4p", "DFT's"], [56.6, 65.0, 2, "98% Rh 4p", "DFT's"], [89.2, 43.9, 2, "98% Rh 4s", "DFT's"], [280.0, 435.5, 8, "99% C 1s", "DFT's"], [392.1, 601.5, 4, "100% N 1s", "DFT's"]], "BEB_cross_section_Å²": {"8 eV": 0.202, "10 eV": 1.51, "12 eV": 3.11, "15 eV": 5.85, "20 eV": 11.3, "30 eV": 18.8, "50 eV": 24.7, "70 eV": 25.8, "100 eV": 25.0, "200 eV": 19.9, "500 eV": 11.7, "1000 eV": 7.12}, "its_peak": {"eV": 72, "Å²": 25.8}, "BEB_rate_coefficient_for_Maxwellian_electrons_m³_per_s": {"kT = 2 eV": 1.7e-15, "kT = 3 eV": 9.5e-15, "kT = 5 eV": 4.7e-14, "kT = 10 eV": 2e-13}, "agreement": "Its first level, at 7.19 eV, is 3% above ωB97M-V's vertical ionisation energy without its spin–orbit shift. Its peak is 22% above that on Hartree–Fock's levels, and its rate at kT = 3 eV is 69% above theirs."}, "in_ωB97M-V": {"dipole_moment_D": 1.06, "mean_polarisability_Å³": 18.8}, "atoms_in_ωB97X-D3(BJ)_Å": "Rh 0.000 0.000 0.000; C -1.766 1.877 1.369; N -1.644 0.627 0.639; C -2.909 0.221 0.053; H -2.478 1.769 2.209; H -2.135 2.698 0.722; H -0.791 2.173 1.786; H -3.312 0.992 -0.633; H -3.665 0.048 0.842; H -2.786 -0.717 -0.510; C 2.449 1.024 -1.212; N 1.409 0.010 -1.233; C 1.307 -0.630 -2.533; H 3.438 0.570 -1.413; H 2.277 1.806 -1.977; H 2.492 1.507 -0.224; H 0.501 -1.379 -2.528; H 1.101 0.103 -3.337; H 2.252 -1.147 -2.786", "notes_on_the_results": {"doubts": ["In ωB97M-V, Rh(NMe2)2⁺ at the neutral's structure is a mixture of spins (⟨S²⟩ is 0.50, against 0.00 for a pure singlet), and no energy is corrected for that."]}, "run_times": ["ωB97X-D3(BJ) relaxations of a neutral species, with its vibrations, and its single points in four functionals and with spin–orbit coupling, and its ions at that structure, its Hartree–Fock orbitals and its dipole in small fields, in PySCF (19 atoms): 1,978 s on 8 vCPUs (AMD EPYC).", "ωB97X-D3(BJ) single points of a neutral and its cation, with the neutral's Hartree–Fock orbitals and G0W0 levels, in PySCF (19 atoms): 300 s on 8 vCPUs (AMD EPYC)."]}